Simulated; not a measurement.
{"formula": "NaTlN", "space_group": "C2/m", "property": "band gap", "method": {"name": "HSE06, without phonons or spin–orbit coupling, but for the values that name the coupling", "program": "dft", "known_error": "In our tests HSE06 closed several narrow gaps, of up to 0.3 eV, and an optical one of 0.75 eV. A zero can also be false where the real crystal has a lower symmetry."}, "notes": ["The calculation keeps the crystal's symmetry, so it could miss a gap that needs orbitals or charges to order, or atoms to pair.", "The remaining notes are on the crystal's structure and ground state.", "r²SCAN makes azides too stable beside N₂. So an azide can seem stable though the real one would release energy by giving off N₂."], "values": {"band_gap_eV": 0.0, "band_gap_with_spin_orbit_eV": 0.0}, "structure": {"cell": {"a": 6.143, "b": 3.46, "c": 11.849, "beta": 90.08}, "sites": [["Na", "4i", 0.1697, 0, 0.3243], ["Tl", "4i", 0.1585, 0, 0.8908], ["N", "4i", 0.4999, 0, 0.5492]], "relaxed_in": "r²SCAN", "starting_structure": "a calculated one from the Alexandria database"}, "ground_state": {"method": "r²SCAN", "program": "dft", "energy_above_hull_meV_per_atom": 45, "band_gap_eV": 0.0, "band_gap_with_spin_orbit_eV": 0.0, "magnetic_order": "none"}, "notes_on_the_results": {"notes": ["When HSE06 is made self-consistent with spin–orbit coupling, there is still no gap.", "The remaining notes are on the crystal's structure and ground state.", "The crystal's relaxation began in space group P-1 with 6 atoms in the primitive cell, and ended within 0.03 Å of the higher symmetry of space group C2/m."]}, "run_times": {"this_property": ["HSE06 single point with band energies (6 atoms, 128 k-points, bands at 5 k-points): 12 s on 16 vCPUs (AMD EPYC).", "r²SCAN+SOC single point with band energies (6 atoms, 280 k-points, with a search for the band edges over many further k-points): 20 s on 16 vCPUs (Intel Xeon).", "HSE06+SOC single point with band energies (6 atoms, 128 k-points, bands at 1 k-point): 4.2 min on 16 vCPUs (Intel Xeon).", "Together these used 75 vCPU-minutes."]}}